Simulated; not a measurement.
{"subject": "Diffusion of one W adatom on two layers of pseudomorphic Ag on W(110)", "series": ["Adatoms on two layers of pseudomorphic Ag on W(110), in which the adatom changes", "W adatoms on W(110), with a pseudomorphic cap beneath them, in which the cap changes"], "substrate": "The cell has Ag₃₂W₄₈ and one adatom, in 10.95 × 10.95 Å at 109°, and is 24.4 Å high. It was cut from the bcc crystal (a = 3.162 Å in r²SCAN+rVV10), with close-packed rows along x, and its lowest 32 atoms are held. The added element's arrangement is a chosen model, begun on the sites that continue the metal's own stacking, and wasn't compared with others, such as mixed, clustered or misfitted ones. The clean slab was relaxed in each semilocal method, also from one random shake, after which it distorted by up to 0.55 Å in r²SCAN+rVV10 (which lowers the cell by 0.06 eV). Each method keeps its own lowest structure, and the others' began from r²SCAN+rVV10's. No other reconstruction was tried, whatever the real face does.", "method": {"r²SCAN+rVV10": "Plane-wave PAW in the DFT code, with a cutoff of 450 eV (the middle of a smooth one), 3 × 3 k-points centred on Γ, Gaussian smearing of 0.15 eV extrapolated to zero, and a dipole correction. Spin is collinear, with a free moment. Each site and saddle is converged to 0.03 eV/Å on DFT's own forces, and each saddle's DFT curvature along its path is negative or nearly zero, unless a doubt says otherwise. Forces had an SCF tolerance of 1e-6 eV an atom, which is looser than the default. Each energy had the default, and the program's search for lower electronic states.", "PBEsol": "Converged in the same way at its own lattice constant (-0.2%), with a cutoff of 420 eV. Its points began at r²SCAN+rVV10's, and it had no search of its own for other sites or paths.", "RPBE": "Converged in the same way at its own lattice constant (+1.1%), with a cutoff of 420 eV. r²SCAN+rVV10's points didn't give its barriers, so it had a search of its own, from those paths.", "search": "The learned potential PET-MAD-S v1.6.0 and then PET-OMat-S v1.0.0, corrected to this case's 63 r²SCAN+rVV10 points, proposed the structures. From 9 unlike places it found 1 site and traced 8 paths between sites, and 3 exchanges with one surface atom, of which DFT followed the lowest if it came within about 0.6 eV of the hops. Every energy here is DFT's, but which sites a saddle joins, and the stability of each point in other directions, rest on that corrected potential.", "left_out": "The energies have no zero-point or thermal part, and no spin–orbit coupling. The cell is neutral, and the surface has no defects but those named."}, "known_errors": ["No measurement on a strained, capped, alloyed or partly covered metal was compared. Against 87 measured barriers on flat faces, mostly of metals, r²SCAN+rVV10's median error is 26% (0.08 eV), more often too high than too low, which misses our mark of 20%. Between cases that share an adatom or a substrate and differ by over 0.1 eV, it has the right order in 169 of 186 pairs, with a mean error of 47% of the mean difference. The measurements have errors too, and those of different laboratories sometimes differ severalfold. On the 67 that all three have, the median errors are 25% in r²SCAN+rVV10, 26% in PBEsol and 19% in RPBE.", "Against 26 measured adsorption energies of metal atoms, nearly all on metals, r²SCAN+rVV10's median error is 26% (0.53 eV; always guessing the measured median gives 15%), and it binds too strongly in 21. That misses our mark of 10%.", "A harder search from other starts, begun on another potential, was made for 24 random cases of this sort. It changed none of 31 barriers by over 0.03 eV, and 2 more had a value in only one of the searches. Rearranged structures are only met by chance, and it met one over 0.1 eV below the usual search's lowest in 1 of those cases. In one its lowest site was 1.6 eV (20%) higher.", "In 15 random cases on flat metals, two more layers with a finer k-mesh and more vacuum changed barriers by a mean of 0.01 eV (2% of their mean size) and at most 0.03 eV, and adsorption energies by a mean of 0.04 eV (1% or less of their mean size) and at most 0.14 eV. In 1 case the larger cell gave no barrier. In one more the two cells' lowest sites were unlike structures, 2.8 eV apart.", "In 11 random cases on flat metals, a wider cell changed barriers by a mean of 0.01 eV (3% of their mean size) and at most 0.07 eV, and adsorption energies by a mean of 0.04 eV (1% of their mean size) and at most 0.11 eV. In one more the two cells' lowest sites were unlike structures, 1.1 eV apart."], "meanings": "An adsorption energy is from the clean slab and the free atom, and is negative where the atom binds. A barrier for hopping is the highest saddle on the lowest route that was found from the adatom's lowest site to a copy of it, less that site's energy. A structure counts as rearranged, and not as a site, if an atom of the slab has left its place, or if the adatom lies over 2 Å below where it would touch the slab from above (by covalent radii). In an exchange the adatom takes a surface atom's place, and that atom becomes the adatom. Its barrier also counts from the lowest site.", "doubts": ["Some of these results are doubtful; see the notes after them."], "energies_eV": {"barrier for hopping, in the easiest direction": {"r²SCAN+rVV10": 0.332, "PBEsol": 0.442}, "barrier for exchange with a surface atom": {"r²SCAN+rVV10": 0.736, "PBEsol": 0.762, "RPBE": 0.384}, "adsorption energy": {"r²SCAN+rVV10": -2.611, "PBEsol": -3.066, "RPBE": -2.138}, "energy after an exchange, from the adatom's lowest site": {"r²SCAN+rVV10": -1.292}}, "not_found": ["The barrier for hopping in the easiest direction isn't given in RPBE, as RPBE's lowest route slides a whole endless row of the surface, which only so small a cell allows. That route's top lies 0.22 eV above the site."], "agreement_between_methods": ["The barrier for hopping spans 0.110 eV among these 2 methods, or 28% of their mean size.", "The adsorption energy spans 0.928 eV among these 3 methods, or 36% of their mean size.", "Of the easiest hop and exchange, the easiest hop is lower in r²SCAN+rVV10 and PBEsol.", "They agree on the sign of each energy that more than one of them gives."], "rates_per_second": {"about": "At 25, 100, 250 and 400 °C, for crossing one copy of that saddle from the site that its barrier counts from, by transition-state theory with no tunnelling or recrossing. Every method takes r²SCAN+rVV10's prefactors, which treat the adatom alone, on a held slab, as a quantum harmonic oscillator. The prefactors haven't been checked against measurements, and an error of 0.1 eV in a barrier changes a rate 49-fold at 25 °C and 5.6-fold at 400 °C.", "hopping, in the easiest direction": {"prefactor": "1.9e12, 1.9e12, 1.9e12, 1.9e12 (from vibrations of 1.8, 1.9 and 2.8 THz at the site, and 1.7 and 3.0 THz across the saddle)", "r²SCAN+rVV10": "4.6e6, 6.2e7, 1.2e9, 6.2e9", "PBEsol": "6.4e4, 2.0e6, 1.0e8, 9.3e8", "fastest_over_slowest": "72, 31, 11, 6.7"}, "exchange with a surface atom": {"prefactor": "1.9e12, 1.9e12, 1.9e12, 1.9e12 (assumed to be that for hopping in the easiest direction, so these rates may be tenfold off or more)", "r²SCAN+rVV10": "6.9e-1, 2.2e2, 1.5e5, 5.9e6", "PBEsol": "2.5e-1, 9.7e1, 8.7e4, 3.7e6", "RPBE": "6.1e5, 1.2e7, 3.8e8, 2.5e9", "fastest_over_slowest": "2.5e6, 1.3e5, 4.4e3, 6.8e2"}}, "routes_in_r²SCAN+rVV10": {"barrier for hopping, in the easiest direction": "Routes of this height span the whole plane. On the corrected potential one of them has 2 moves, of 2.7 and 0.0 Å, and advances by (2.7, 0.0) Å. A move of under 0.3 Å is the surface's own rearrangement, such as a dimer's flip.", "barrier for exchange with a surface atom": "On the corrected potential the Ag atom that is pushed out ends 3.0 Å from where the adatom was, along [001]."}, "sites_and_saddles_in_r²SCAN+rVV10": {"lowest site": {"place": "a long bridge (the lattice's own site)", "nearest_neighbours_A": "2 Ag at 2.77, 2 Ag at 2.80", "height_over_the_clean_slab's_outermost_atom_A": 2.03, "most_displaced_atom_of_the_slab": "Ag, by 0.51 Å", "adatom's_Bader_charge_e": 0.27, "adatom's_Hirshfeld_moment_muB": 4.1, "cell's_moment_muB": 4.48, "change_in_the_work_function_eV": -0.13, "atoms_around_the_adatom_A": "W 0.00 0.00 0.00; Ag -1.31 -1.31 -2.05; Ag 1.33 1.50 -1.92; Ag 1.47 -1.28 -2.01; Ag -1.45 1.46 -1.90; Ag -0.21 0.32 -4.29; Ag -0.12 -3.82 -2.01"}, "saddle of the hop": {"energy_over_the_lowest_site_eV": 0.332, "place": "a short bridge", "nearest_neighbours_A": "2 Ag at 2.70, 1 Ag at 3.08, 1 Ag at 3.21", "height_over_the_clean_slab's_outermost_atom_A": 2.16, "most_displaced_atom_of_the_slab": "Ag, by 0.28 Å", "adatom's_Bader_charge_e": 0.22, "adatom's_Hirshfeld_moment_muB": 4.33, "cell's_moment_muB": 4.63, "change_in_the_work_function_eV": -0.18, "adatom's_rough_share_of_the_motion_along_the_path": 0.93, "atoms_around_the_adatom_A": "W 0.00 0.00 0.00; Ag 1.47 -0.02 -2.26; Ag -1.42 0.15 -2.29; Ag -0.32 -2.33 -1.98; Ag 0.43 2.48 -1.99; Ag 2.41 -2.59 -2.11; Ag -2.30 2.75 -2.14"}, "saddle of the exchange": {"energy_over_the_lowest_site_eV": 0.736, "nearest_neighbours_A": "1 Ag at 2.67, 1 Ag at 2.73, 1 Ag at 2.77, 1 Ag at 2.79", "height_over_the_clean_slab's_outermost_atom_A": 1.89, "most_displaced_atom_of_the_slab": "Ag, by 2.04 Å, with its neighbours 1 W at 2.67, 3 Ag at 2.73 Å", "adatom's_Bader_charge_e": 0.34, "adatom's_Hirshfeld_moment_muB": 3.92, "cell's_moment_muB": 4.48, "change_in_the_work_function_eV": -0.01, "adatom's_rough_share_of_the_motion_along_the_path": 0.3, "atoms_around_the_adatom_A": "W 0.00 0.00 0.00; Ag -1.54 -2.16 -0.24; Ag 1.03 1.62 -1.94; Ag 1.70 -1.07 -1.92; Ag -1.71 1.21 -1.84; Ag -0.23 0.24 -4.15; Ag -3.52 -1.21 -1.87; Ag -0.05 -3.72 -1.92"}, "end of the exchange": {"energy_over_the_lowest_site_eV": -1.292, "nearest_neighbours_A": "1 Ag at 2.68, 1 Ag at 2.70, 1 Ag at 2.73, 1 Ag at 2.75, 1 Ag at 2.76, 2 Ag at 2.77, 1 Ag at 2.88, 1 Ag at 2.93, 1 Ag at 3.17", "height_over_the_clean_slab's_outermost_atom_A": -0.21, "most_displaced_atom_of_the_slab": "Ag, by 2.45 Å, with its neighbours 1 W at 2.68, 1 Ag at 2.75, 2 Ag at 2.89 Å", "place": "in the place of the atom that it pushed out", "adatom's_Bader_charge_e": 0.63, "adatom's_Hirshfeld_moment_muB": 2.07, "cell's_moment_muB": 2.3, "change_in_the_work_function_eV": -0.07, "atoms_around_the_adatom_A": "W 0.00 0.00 0.00; Ag -0.78 -1.24 2.24; Ag 0.65 1.38 -2.23; Ag -0.97 2.54 0.29; Ag -2.71 -0.16 0.39; Ag 2.74 -0.21 0.30; Ag -1.16 -1.26 -2.17; Ag 0.93 -2.58 0.34; Ag 1.56 -1.20 -2.10; Ag 1.76 2.33 0.21; Ag -2.07 1.30 -2.02; Ag -1.81 -2.75 0.19; Ag 3.39 1.29 -2.07"}}, "in_the_other_searches": {"RPBE": {"lowest site": {"nearest_neighbours_A": "1 Ag at 2.81, 1 Ag at 2.82, 2 Ag at 2.83", "size_of_the_adatom's_moment_muB": 3.98}, "saddle of the easiest hop": {"nearest_neighbours_A": "1 Ag at 2.74, 1 Ag at 2.79, 1 Ag at 2.89", "size_of_the_adatom's_moment_muB": 4.14}}}, "clean_surface": {"work_function_eV": {"r²SCAN+rVV10": 4.32, "PBEsol": 4.43, "RPBE": 4.14}, "top_layer's_d_band_centre_from_the_Fermi_level_eV": {"r²SCAN+rVV10": {"Ag": -4.45}}}, "free_atom": {"moment_muB": {"r²SCAN+rVV10": 6.0, "PBEsol": 6.0, "RPBE": 6.0}, "note": "Each is that method's lowest state, while the real atom has 4 unpaired electrons (by ASE's table)."}, "notes_on_the_results": {"doubts": ["r²SCAN+rVV10 converged on a lower minimum than the one given, which the search's last paths don't include, so it may have missed a lower site.", "RPBE converged on a lower minimum than the one given, which the search's last paths don't include, so it may have missed a lower site.", "The search met a structure in which the atom has gone beneath the surface, or displaced or reacted with its atoms, and which is 1.21 eV lower in RPBE. So any barriers are those of a metastable adatom, and the barrier to that structure, which wasn't calculated, may be lower.", "The separate search in RPBE gave a lower barrier for exchange with a surface atom. Its saddle isn't quite r²SCAN+rVV10's, so the difference may be a missed path's, and not the functional's."]}, "run_times": ["r²SCAN+rVV10 relaxation of a bulk metal in the DFT code (1 atoms): 9 s on 8 vCPUs (AMD EPYC).", "r²SCAN+rVV10 relaxation of a clean slab (80 atoms): 688 s on 16 vCPUs (AMD EPYC).", "search for sites and paths on the learned potential PET-MAD-S v1.6.0 (81 atoms): 1,184 s on 8 vCPUs (AMD EPYC).", "r²SCAN+rVV10 single points that steer the search in the DFT code, 17 runs (81 atoms): 134 to 909 s each on 16 vCPUs (AMD EPYC, AMD EPYC 9755, Intel Xeon, Intel Xeon 6975P-C).", "search for sites and paths on the learned potential PET-OMat-S v1.0.0, corrected to the DFT points so far, 21 runs (81 atoms): 453 to 1,703 s each on 16 vCPUs (AMD EPYC, Intel Xeon).", "search for sites and paths on the learned potential PET-OMat-S v1.0.0, corrected to the DFT points so far, 13 runs (81 atoms): 264 to 1,690 s each on 8 vCPUs (AMD EPYC, Intel Xeon).", "r²SCAN+rVV10 points that settle a minimum, and its search for lower states, in the DFT code, 7 runs (81 atoms): 540 to 2,156 s each on 16 vCPUs (AMD EPYC 9755, Intel Xeon, Intel Xeon 6975P-C).", "r²SCAN+rVV10 points that settle a saddle, and its search for lower states, in the DFT code, 4 runs (81 atoms): 846 to 1,422 s each on 16 vCPUs (AMD EPYC).", "r²SCAN+rVV10 single point of a clean slab, with the search for lower states, in the DFT code (80 atoms): 602 s on 16 vCPUs (AMD EPYC).", "r²SCAN+rVV10 states of a free atom in the DFT code (1 atoms): 31 s on 8 vCPUs (AMD EPYC).", "r²SCAN+rVV10 single points for the adatom's vibrations in the DFT code, 2 runs (81 atoms): 1,050 to 1,074 s each on 16 vCPUs (AMD EPYC).", "PBEsol relaxation of a bulk metal in the DFT code (1 atoms): 8 s on 8 vCPUs (AMD EPYC).", "PBEsol relaxation of a clean slab, 2 runs (80 atoms): 49 to 289 s each on 16 vCPUs (AMD EPYC).", "PBEsol single point of a clean slab, with the search for lower states, in the DFT code (80 atoms): 658 s on 16 vCPUs (Intel Xeon).", "PBEsol states of a free atom in the DFT code (1 atoms): 13 s on 8 vCPUs (AMD EPYC).", "PBEsol points that settle a minimum, and its search for lower states, in the DFT code, 2 runs (81 atoms): 365 to 819 s each on 16 vCPUs (AMD EPYC, Intel Xeon).", "PBEsol points that settle a saddle, and its search for lower states, in the DFT code, 2 runs (81 atoms): 726 to 755 s each on 16 vCPUs (AMD EPYC, Intel Xeon).", "RPBE relaxation of a bulk metal in the DFT code (1 atoms): 7 s on 8 vCPUs (AMD EPYC).", "RPBE relaxation of a clean slab, 2 runs (80 atoms): 112 to 458 s each on 16 vCPUs (AMD EPYC).", "RPBE single point of a clean slab, with the search for lower states, in the DFT code (80 atoms): 1,004 s on 16 vCPUs (Intel Xeon).", "RPBE states of a free atom in the DFT code (1 atoms): 13 s on 8 vCPUs (AMD EPYC).", "RPBE points that settle a minimum, and its search for lower states, in the DFT code, 11 runs (81 atoms): 258 to 3,777 s each on 16 vCPUs (AMD EPYC, Intel Xeon).", "RPBE points that settle a saddle, and its search for lower states, in the DFT code, 14 runs (81 atoms): 395 to 2,828 s each on 16 vCPUs (AMD EPYC, Intel Xeon, Intel Xeon 6975P-C).", "RPBE single points that steer the search in the DFT code, 20 runs (81 atoms): 129 to 752 s each on 16 vCPUs (AMD EPYC, AMD EPYC 9755, Intel Xeon, Intel Xeon 6975P-C).", "RPBE points that settle a saddle, and its search for lower states, in the DFT code, 13 runs (81 atoms): 32 to 85 s each on one H100.", "RPBE single points that steer the search in the DFT code, 22 runs (81 atoms): 11 to 26 s each on one H100.", "RPBE points that settle a minimum, and its search for lower states, in the DFT code, 7 runs (81 atoms): 30 to 103 s each on one H100.", "r²SCAN+rVV10 single points that steer the search in the DFT code (81 atoms): 14 s on one H100.", "r²SCAN+rVV10 single points for the adatom's vibrations in the DFT code (81 atoms): 41 s on one H100.", "PBEsol points that settle a saddle, and its search for lower states, in the DFT code (81 atoms): 45 s on one H100."]}